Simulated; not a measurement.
{"formula": "EuSe", "space_group": "Fm-3m", "property": "the optical frequencies, with the atoms that move in each", "method": {"name": "lattice dynamics at Γ, starting from the crystal as relaxed in BEEF-vdW", "program": "VASP 6.6.1", "run_in": "BEEF-vdW", "as_run": ["VASP calculated the vibrations at Γ from displacements in BEEF-vdW, for the relaxed crystal, in its magnetic order."], "in_general": "The harmonic frequencies at the zone centre of the primitive cell are calculated in the ground state's own method and magnetic order, for a metal or an insulator. They leave out the longitudinal shift, anharmonicity and the rest of the zone, so they can't show that a crystal is stable. Against 15 or more crystals' measurements, r²SCAN's and HSE06's highest frequency was typically 2 or 3% off, more if soft. Our DFT code gives the force constants, or VASP the forces on displaced atoms, from which our own scripts take them. The scripts impose the crystal's symmetry and the acoustic sum rule, and find the modes.", "caveats": ["The ground state's runs didn't search the filling of the open d or f shell, so a state of lower energy, perhaps with a gap, may have been missed."]}, "notes": ["VASP calculated the vibrations at Γ from displacements in BEEF-vdW, for the relaxed crystal, in its magnetic order."], "structure": {"cell": {"a": 6.218}, "sites": [["Eu", "4a", 0, 0, 0], ["Se", "4b", 0.5, 0.5, 0.5]], "relaxed_in": "BEEF-vdW", "starting_structure": "a measured one from the Crystallography Open Database"}, "values": {"lowest_optical_vibration_at_Γ_in_cm⁻¹": 120, "highest_vibration_at_Γ_without_the_longitudinal_shift_in_cm⁻¹": 120}, "notes_on_the_results": {"notes": ["Optical vibrations at Γ in cm⁻¹: 120 (×3). Its kinetic energy is 66% Se and 34% Eu.", "Each element's frequency in cm⁻¹, if one of its atoms moved in every primitive cell, all in step, with the other atoms held, as a root mean square over sites and directions: Eu 70 and Se 97. The root mean square of all the frequencies at Γ, with the three acoustic ones as zero, is 85 cm⁻¹."]}, "run_times": {"this_calculation": ["VASP, BEEF-vdW forces in one displaced cell for Γ phonons, 2 runs (2 atoms, 15×15×15 k-mesh, spin-polarised): 4.0 to 5.1 min each on 16 vCPUs (AMD EPYC)."]}}